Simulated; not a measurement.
{"series": "Core levels after a step on several surfaces: first Si₂Cl₆ binds at X–H and loses Cl as HCl; and in this step H₂O replaces the grafted group's Cl with OH, releasing HCl", "what_changes": "the surface", "about": "These values are gathered from the members' own records, and the series may have further members that aren't given here. A pair of members is compared in the methods that have both. The methods disagree on it if two put it in opposite orders, each by more than any stated margin, and it's otherwise too close to tell if one is within that margin. Signs are counted likewise. A percentage is null where the mean size is within the margin. Agreement between methods doesn't show that they're right.", "quantities": [{"quantity": "Si 2p3/2 binding energy from the clean face's vacuum level, in eV", "methods_and_checks": ["Plane-wave PAW DFT in VASP 6.6.1, as the difference of total energies with and without a core hole, corrected on a surface for the hole's periodic images. Each functional takes the same structure, which r²SCAN+rVV10 in our DFT code relaxed, mostly from a learned potential's proposal. Each element's binding energies are tied to one measured line, so the functionals' agreement on their size shows little, and it's their changes between members that test them. The runs have a frozen core, and on our test molecules r²SCAN's 2p shifts of Al, Si, P and S were on average 6 to 7% larger than all-electron PySCF's, by up to 0.6 eV, and some metals' were off by as large a share or more. A small shift whose initial- and final-state parts nearly cancel can be off by a larger one. A member with unlike atoms of an element gives the sort that its note names. Unless the quantity names an element, that atom can be of another element from one member to the next, as the one that binds comes first. Outside metals each face has its own zero, its vacuum level, so a change of binding energy between faces includes that of their potentials, and spectra wouldn't show it as it stands. Members can differ in their site and coverage, and their own records have the known errors."], "members": [{"member": "amorphous InGaZnO₄ with 6.9 OH per nm²", "note": "2p3/2 of Si in Cl4HOSi2, bonded to O, Cl and Si, and to O of the surface; its sort is unchecked against measurements", "r²SCAN": 106.76, "HSE06": 106.91, "PBEsol": 106.57}, {"member": "amorphous SiO₂ with 4.1 OH per nm²", "note": "2p3/2 of Si in Cl4HOSi2, bonded to O, Cl and Si, and to O of the surface; its sort is unchecked against measurements", "r²SCAN": 108.06, "HSE06": 108.17, "PBEsol": 107.89}, {"member": "α-cristobalite SiO₂(101) with 4.9 single silanols per nm²", "note": "2p3/2 of Si in Cl4HOSi2, bonded to O, Cl and Si, and to O of the surface; its sort is unchecked against measurements", "r²SCAN": 108.32, "HSE06": 108.43, "PBEsol": 108.17}], "agreement": {"margin": 0.1, "all methods": {"on_each_member's_sign": {"agree": 3, "disagree": 0}, "on_each_pair's_order": {"agree": 3, "disagree": 0}}, "HSE06 against r²SCAN": {"on_each_member's_sign": {"agree": 3, "disagree": 0}, "on_each_pair's_order": {"agree": 3, "disagree": 0}, "mean_difference": 0.123, "mean_absolute_difference_as_percent_of_the_mean_size": 0.1, "mean_absolute_difference_in_changes_between_members_as_percent_of_their_mean_size": 2.6}, "PBEsol against r²SCAN": {"on_each_member's_sign": {"agree": 3, "disagree": 0}, "on_each_pair's_order": {"agree": 3, "disagree": 0}, "mean_difference": -0.17, "mean_absolute_difference_as_percent_of_the_mean_size": 0.2, "mean_absolute_difference_in_changes_between_members_as_percent_of_their_mean_size": 2.6}}}, {"quantity": "Cl 2p3/2 binding energy from the clean face's vacuum level, in eV", "methods_and_checks": ["Plane-wave PAW DFT in VASP 6.6.1, as the difference of total energies with and without a core hole, corrected on a surface for the hole's periodic images. Each functional takes the same structure, which r²SCAN+rVV10 in our DFT code relaxed, mostly from a learned potential's proposal. Each element's binding energies are tied to one measured line, so the functionals' agreement on their size shows little, and it's their changes between members that test them. The runs have a frozen core, and on our test molecules r²SCAN's 2p shifts of Al, Si, P and S were on average 6 to 7% larger than all-electron PySCF's, by up to 0.6 eV, and some metals' were off by as large a share or more. A small shift whose initial- and final-state parts nearly cancel can be off by a larger one. A member with unlike atoms of an element gives the sort that its note names. Unless the quantity names an element, that atom can be of another element from one member to the next, as the one that binds comes first. Outside metals each face has its own zero, its vacuum level, so a change of binding energy between faces includes that of their potentials, and spectra wouldn't show it as it stands. Members can differ in their site and coverage, and their own records have the known errors."], "members": [{"member": "amorphous InGaZnO₄ with 6.9 OH per nm²", "note": "2p3/2 of Cl in Cl4HOSi2, bonded to Si; its sort is unchecked against measurements", "r²SCAN": 205.15, "HSE06": 205.19, "PBEsol": 205.03}, {"member": "amorphous SiO₂ with 4.1 OH per nm²", "note": "2p3/2 of Cl in Cl4HOSi2, bonded to Si; its sort is unchecked against measurements", "r²SCAN": 205.76, "HSE06": 205.76, "PBEsol": 205.69}, {"member": "α-cristobalite SiO₂(101) with 4.9 single silanols per nm²", "note": "2p3/2 of Cl in Cl4HOSi2, bonded to Si; its sort is unchecked against measurements", "r²SCAN": 206.08, "HSE06": 206.1, "PBEsol": 206.03}], "agreement": {"margin": 0.1, "all methods": {"on_each_member's_sign": {"agree": 3, "disagree": 0}, "on_each_pair's_order": {"agree": 3, "disagree": 0}}, "HSE06 against r²SCAN": {"on_each_member's_sign": {"agree": 3, "disagree": 0}, "on_each_pair's_order": {"agree": 3, "disagree": 0}, "mean_difference": 0.02, "mean_absolute_difference_as_percent_of_the_mean_size": 0.0, "mean_absolute_difference_in_changes_between_members_as_percent_of_their_mean_size": 4.3}, "PBEsol against r²SCAN": {"on_each_member's_sign": {"agree": 3, "disagree": 0}, "on_each_pair's_order": {"agree": 3, "disagree": 0}, "mean_difference": -0.08, "mean_absolute_difference_as_percent_of_the_mean_size": 0.0, "mean_absolute_difference_in_changes_between_members_as_percent_of_their_mean_size": 7.5}}}, {"quantity": "O 1s binding energy from the clean face's vacuum level, in eV", "methods_and_checks": ["Plane-wave PAW DFT in VASP 6.6.1, as the difference of total energies with and without a core hole, corrected on a surface for the hole's periodic images. Each functional takes the same structure, which r²SCAN+rVV10 in our DFT code relaxed, mostly from a learned potential's proposal. Each element's binding energies are tied to one measured line, so the functionals' agreement on their size shows little, and it's their changes between members that test them. The runs have a frozen core, and on our test molecules r²SCAN's 2p shifts of Al, Si, P and S were on average 6 to 7% larger than all-electron PySCF's, by up to 0.6 eV, and some metals' were off by as large a share or more. A small shift whose initial- and final-state parts nearly cancel can be off by a larger one. A member with unlike atoms of an element gives the sort that its note names. Unless the quantity names an element, that atom can be of another element from one member to the next, as the one that binds comes first. Outside metals each face has its own zero, its vacuum level, so a change of binding energy between faces includes that of their potentials, and spectra wouldn't show it as it stands. Members can differ in their site and coverage, and their own records have the known errors."], "members": [{"member": "amorphous InGaZnO₄ with 6.9 OH per nm²", "note": "1s of O in Cl4HOSi2, bonded to H and Si; its sort is unchecked against measurements", "r²SCAN": 536.79, "HSE06": 536.81, "PBEsol": 536.71}, {"member": "amorphous SiO₂ with 4.1 OH per nm²", "note": "1s of O in Cl4HOSi2, bonded to H and Si; its sort is unchecked against measurements", "r²SCAN": 538.13, "HSE06": 538.11, "PBEsol": 538.05}, {"member": "α-cristobalite SiO₂(101) with 4.9 single silanols per nm²", "note": "1s of O in Cl4HOSi2, bonded to H and Si; its sort is unchecked against measurements", "r²SCAN": 538.48, "HSE06": 538.47, "PBEsol": 538.45}], "agreement": {"margin": 0.1, "all methods": {"on_each_member's_sign": {"agree": 3, "disagree": 0}, "on_each_pair's_order": {"agree": 3, "disagree": 0}}, "HSE06 against r²SCAN": {"on_each_member's_sign": {"agree": 3, "disagree": 0}, "on_each_pair's_order": {"agree": 3, "disagree": 0}, "mean_difference": -0.00333, "mean_absolute_difference_as_percent_of_the_mean_size": 0.0, "mean_absolute_difference_in_changes_between_members_as_percent_of_their_mean_size": 2.4}, "PBEsol against r²SCAN": {"on_each_member's_sign": {"agree": 3, "disagree": 0}, "on_each_pair's_order": {"agree": 3, "disagree": 0}, "mean_difference": -0.0633, "mean_absolute_difference_as_percent_of_the_mean_size": 0.0, "mean_absolute_difference_in_changes_between_members_as_percent_of_their_mean_size": 3.0}}}, {"quantity": "shift from the substrate's own line, of a surface atom that the species has changed, in eV", "methods_and_checks": ["Plane-wave PAW DFT in VASP 6.6.1, as the difference of total energies with and without a core hole, corrected on a surface for the hole's periodic images. Each functional takes the same structure, which r²SCAN+rVV10 in our DFT code relaxed, mostly from a learned potential's proposal. Each element's binding energies are tied to one measured line, so the functionals' agreement on their size shows little, and it's their changes between members that test them. The runs have a frozen core, and on our test molecules r²SCAN's 2p shifts of Al, Si, P and S were on average 6 to 7% larger than all-electron PySCF's, by up to 0.6 eV, and some metals' were off by as large a share or more. A small shift whose initial- and final-state parts nearly cancel can be off by a larger one. A member with unlike atoms of an element gives the sort that its note names. Unless the quantity names an element, that atom can be of another element from one member to the next, as the one that binds comes first. Outside metals each face has its own zero, its vacuum level, so a change of binding energy between faces includes that of their potentials, and spectra wouldn't show it as it stands. Members can differ in their site and coverage, and their own records have the known errors."], "members": [{"member": "amorphous InGaZnO₄ with 6.9 OH per nm²", "note": "1s of surface O bonded to Ga, and to Si of the species; its sort is unchecked against measurements", "r²SCAN": 1.59, "HSE06": 1.63, "PBEsol": 1.49}, {"member": "amorphous SiO₂ with 4.1 OH per nm²", "note": "1s of surface O bonded to Si, and to Si of the species; its sort is unchecked against measurements", "r²SCAN": -0.19, "HSE06": -0.17, "PBEsol": -0.18}, {"member": "α-cristobalite SiO₂(101) with 4.9 single silanols per nm²", "note": "1s of surface O bonded to Si, and to Si of the species; its sort is unchecked against measurements", "r²SCAN": 0.11, "HSE06": 0.11, "PBEsol": 0.12}], "agreement": {"margin": 0.1, "all methods": {"on_each_member's_sign": {"agree": 3, "disagree": 0}, "on_each_pair's_order": {"agree": 3, "disagree": 0}}, "HSE06 against r²SCAN": {"on_each_member's_sign": {"agree": 3, "disagree": 0}, "on_each_pair's_order": {"agree": 3, "disagree": 0}, "mean_difference": 0.02, "mean_absolute_difference_as_percent_of_the_mean_size": 3.2, "mean_absolute_difference_in_changes_between_members_as_percent_of_their_mean_size": 2.2}, "PBEsol against r²SCAN": {"on_each_member's_sign": {"agree": 3, "disagree": 0}, "on_each_pair's_order": {"agree": 3, "disagree": 0}, "mean_difference": -0.0267, "mean_absolute_difference_as_percent_of_the_mean_size": 6.3, "mean_absolute_difference_in_changes_between_members_as_percent_of_their_mean_size": 6.2}}}]}